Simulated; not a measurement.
{"material": "amorphous SiO₂/largely crystalline HfO₂ with an oxide layer of Ac, at 3.6×10¹⁴ cations/cm²", "family": "thinner and thicker dipole layers between amorphous silica and largely crystalline hafnia", "design": {"dopant": "Ac", "codopant": null, "share": 50, "cations": 4}, "added_cations_1e14_per_cm2": {"Ac": 3.63}, "method": "Learned potentials made this structure. NEP89 quenched the two films, and PET-MAD relaxed them, and then, with every mass set to 25 u, melted the middle of the stack at 5000 K, held it at 3200 K for 4.5 ps, cooled it to 1400 K in 9 ps and then to 100 K, and relaxed it. r²SCAN at 500 eV (PAW, Γ point, dipole correction) then relaxed it for up to 12 steps, towards 0.12 eV/Å. Atoms tagged 0 stayed where the potentials put them, and those tagged 2 moved as one body. The undoped stacks' and crystalline oxides' values were calculated beforehand in the DFT code, with the same PAW files. A threshold shift is the vacuum step of a blank, which is the same stack with a layer of HfO₂, less this stack's. The blank's layer has as many cations as this one. What HSE06 adds to the blank is taken from a blank with eight. No cell was tested for whether bonds still join the silica to the hafnia.", "check_against_measurements": "At this dose the method failed its check. With La, Al and Y, mean shifts from the blank were 0.165 V off, where predicting no shift gives 0.166, though the three came out in the measured order. From the stack with no layer, which wasn't the check's zero, they were 0.05 V off. The measured values were interpolated or scaled from other doses, and the other elements and quantities are unchecked at this one. No measured shift was compared for Ac.", "limits": "There is no silicon channel, gate metal or fixed charge, and the layer was put at the interface by hand. The potentials have no explicit long-range electrostatics. PET-MAD's energies favour large dipoles more than r²SCAN's do, so it probably exaggerates differences between layers. The slab's free faces can set its gap. The melt's height is fixed by an assumed volume for each oxide, which the added thickness mostly repeats.", "note": "This is one small glass. Its step scatters from glass to glass by 0.6 to 1.2 V, depending on the layer, so only the mean of many is a prediction. A state's shares are as the DFT code divides it among the atoms, and another division would give other shares.", "zero_of_the_shifts": "The blank only adds HfO₂ to HfO₂, which should shift nothing, yet its vacuum step lies 0.21 ± 0.05 V from that of the stack with no layer, for an unknown cause. So the zero of these shifts is unsure by about that much, and those from the blank were mostly more negative than the measured ones.", "threshold_shift_of_all_cells_V": {"mean": -0.321, "standard_error": 0.074, "cells": 128, "mean_from_the_stack_with_no_layer": -0.108}, "r2SCAN": {"vacuum_step_hafnia_less_silica_eV": 0.524, "slab_gap_eV": 3.621, "highest_filled_state_shares": {"O": 0.95, "Si": 0.0, "Hf": 0.05, "Ac": 0.0}, "lowest_empty_state_shares": {"O": 0.71, "Si": 0.23, "Hf": 0.01, "Ac": 0.05}, "threshold_shift_V": -1.927, "largest_force_left_eV_per_angstrom": 0.09, "dopants": {"Ac": {"effective_coordination_number": 5.01, "oxygen_bond_angstrom": 2.484, "share_of_its_oxygens_on_Si": 0.45, "share_of_its_oxygens_on_Hf": 0.65}}, "Si_O_Si_bridges": 46, "oxygens_on_one_Si": 5, "O_O_bonds": 0}, "structure_from_the_learned_potentials": {"cell_angstrom": [10.5, 10.5, 28.0], "elements": "O O O Si O Si Si Si Si O O O Si O O Si O O Si O Si O O Si O Si O Si O Si O O O O O Si O O Si O Si O O O O O O Si O O O O O O O Si O Si Si Si Si O Si O O O O O Si O O O O Hf O Hf Hf O O O O O O O O O Hf Hf O O O Hf O Hf O O O O Hf O Hf O O O Hf O Hf Hf O O O O Hf Hf Hf O Hf Hf O Hf O O O Hf Hf Hf O O O Hf O Hf O O O O O O O O Hf O O O O O Ac Ac O Ac O O O Ac", "tags": "1010011110010111110000110000100011111101010100100001000111101011010101002212212212222111212111222221221121112122122111121111221212211121211112221111111111", "positions_angstrom": [[1.92, 7.418, 10.446], [8.64, 5.703, 7.38], [1.848, 9.701, 9.019], [5.654, 4.928, 6.57], [6.681, 10.021, 8.679], [5.986, 0.983, 8.967], [1.402, 3.945, 12.801], [2.64, 6.155, 11.246], [1.377, 4.672, 9.042], [6.353, 4.644, 8.016], [8.553, 8.902, 7.261], [2.05, 2.628, 12.052], [1.719, 0.686, 8.361], [6.78, 2.02, 13.034], [9.261, 6.035, 11.3], [9.565, 10.183, 11.198], [8.256, 10.415, 12.171], [0.262, 0.673, 11.677], [2.967, 1.622, 5.792], [2.766, 3.223, 5.48], [8.082, 9.222, 8.759], [2.188, 3.916, 7.849], [8.19, 7.776, 9.536], [1.759, 1.268, 11.243], [8.873, 7.211, 5.232], [7.969, 4.474, 8.226], [9.904, 9.843, 5.22], [2.728, 4.519, 6.434], [10.408, 4.126, 12.254], [0.227, 0.651, 5.762], [0.451, 7.987, 6.602], [4.494, 1.259, 5.298], [8.48, 3.144, 11.6], [9.067, 10.23, 9.643], [8.123, 4.605, 9.785], [2.616, 8.305, 9.254], [1.617, 1.631, 9.666], [7.56, 7.993, 11.872], [8.563, 2.838, 5.839], [2.951, 0.156, 11.522], [8.208, 5.837, 5.809], [6.774, 1.848, 10.103], [2.876, 1.287, 7.386], [5.888, 3.892, 11.69], [8.455, 3.114, 7.452], [5.592, 3.574, 5.704], [2.541, 4.95, 10.139], [9.53, 8.482, 6.048], [0.432, 0.506, 7.377], [6.58, 5.996, 5.762], [1.726, 0.815, 5.099], [2.095, 5.413, 12.605], [4.114, 5.325, 6.696], [0.811, 6.047, 8.388], [7.326, 1.817, 5.423], [8.901, 7.548, 11.025], [5.667, 9.907, 11.505], [4.272, 10.114, 10.711], [6.942, 9.419, 12.415], [1.43, 6.865, 7.136], [6.917, 2.637, 11.535], [1.761, 5.754, 5.985], [9.436, 4.375, 10.909], [0.067, 4.019, 9.74], [8.563, 4.352, 5.153], [4.08, 6.624, 11.614], [5.712, 1.647, 7.537], [4.066, 8.727, 9.872], [5.797, 2.002, 5.966], [10.039, 8.625, 11.386], [2.737, 7.598, 7.766], [9.898, 2.016, 5.458], [8.162, 2.8, 21.087], [9.635, 9.8, 22.472], [8.356, 1.031, 15.517], [9.637, 2.8, 22.472], [1.798, 8.049, 21.369], [6.998, 8.209, 19.211], [0.431, 4.548, 22.839], [2.911, 6.299, 21.084], [4.369, 0.854, 18.824], [5.632, 6.301, 20.89], [8.49, 1.051, 22.9], [3.239, 4.55, 22.898], [8.16, 6.303, 21.088], [1.847, 6.561, 17.059], [5.451, 2.657, 18.83], [2.843, 1.213, 17.53], [0.43, 8.05, 22.842], [6.576, 6.221, 16.88], [5.631, 9.8, 20.891], [5.65, 9.716, 18.829], [4.284, 8.047, 15.492], [0.469, 6.431, 18.594], [0.385, 2.799, 20.884], [5.679, 1.049, 22.847], [2.913, 2.8, 21.084], [8.491, 8.052, 22.901], [4.385, 2.798, 22.474], [4.872, 5.42, 15.099], [7.048, 1.051, 21.376], [3.238, 1.05, 22.897], [1.335, 2.506, 17.019], [3.722, 0.381, 16.038], [7.05, 4.551, 21.374], [1.201, 3.608, 14.347], [2.974, 8.287, 16.92], [0.46, 9.748, 18.805], [0.382, 9.798, 20.885], [6.752, 4.274, 19.08], [0.383, 6.3, 20.885], [8.492, 4.552, 22.899], [7.948, 7.67, 17.486], [7.046, 8.051, 21.377], [1.8, 4.548, 21.369], [3.828, 3.117, 17.76], [5.89, 4.168, 13.928], [6.03, 7.188, 14.97], [1.086, 4.55, 19.066], [4.382, 9.799, 22.475], [6.825, 9.99, 17.193], [6.519, 2.556, 17.082], [4.518, 2.911, 14.56], [7.574, 4.504, 17.266], [1.799, 1.05, 21.368], [9.636, 6.3, 22.472], [1.706, 9.866, 17.24], [5.68, 4.549, 22.844], [1.578, 1.096, 19.256], [4.383, 6.298, 22.474], [5.634, 2.799, 20.89], [8.04, 1.162, 17.467], [9.658, 0.783, 18.554], [4.223, 8.483, 18.33], [3.238, 8.05, 22.896], [6.301, 9.172, 13.832], [0.43, 1.051, 22.84], [6.874, 1.102, 19.266], [7.574, 4.049, 15.074], [1.562, 8.029, 19.275], [0.26, 2.704, 18.67], [2.91, 9.8, 21.084], [8.159, 9.801, 21.088], [5.678, 8.05, 22.849], [9.096, 3.092, 17.561], [4.522, 0.765, 9.612], [5.722, 0.768, 15.043], [6.088, 6.114, 10.888], [9.077, 5.878, 17.806], [9.262, 2.616, 14.168], [6.401, 6.104, 13.245], [9.802, 8.292, 18.086], [7.792, 7.96, 15.577], [2.936, 4.366, 15.945]]}, "structure_after_r2SCAN": {"cell_angstrom": [10.5, 10.5, 28.0], "elements": "O O O Si O Si Si Si Si O O O Si O O Si O O Si O Si O O Si O Si O Si O Si O O O O O Si O O Si O Si O O O O O O Si O O O O O O O Si O Si Si Si Si O Si O O O O O Si O O O O Hf O Hf Hf O O O O O O O O O Hf Hf O O O Hf O Hf O O O O Hf O Hf O O O Hf O Hf Hf O O O O Hf Hf Hf O Hf Hf O Hf O O O Hf Hf Hf O O O Hf O Hf O O O O O O O O Hf O O O O O Ac Ac O Ac O O O Ac", "tags": "1010011110010111110000110000100011111101010100100001000111101011010101002212212212222111212111222221221121112122122111121111221212211121211112221111111111", "positions_angstrom": [[1.916, 7.422, 10.447], [8.64, 5.703, 7.38], [1.851, 9.695, 8.994], [5.654, 4.928, 6.57], [6.681, 10.021, 8.679], [5.978, 0.97, 8.977], [1.35, 3.91, 12.839], [2.627, 6.153, 11.259], [1.386, 4.675, 9.061], [6.353, 4.644, 8.016], [8.553, 8.902, 7.261], [2.021, 2.604, 12.065], [1.719, 0.686, 8.361], [6.808, 1.844, 13.092], [9.224, 5.972, 11.294], [9.568, 10.108, 11.188], [8.253, 10.296, 12.153], [0.269, 0.596, 11.656], [2.967, 1.622, 5.792], [2.766, 3.223, 5.48], [8.082, 9.222, 8.759], [2.188, 3.916, 7.849], [8.18, 7.76, 9.506], [1.75, 1.244, 11.251], [8.873, 7.211, 5.232], [7.969, 4.474, 8.226], [9.904, 9.843, 5.22], [2.728, 4.519, 6.434], [10.346, 4.029, 12.304], [0.227, 0.651, 5.762], [0.451, 7.987, 6.602], [4.494, 1.259, 5.298], [8.401, 3.122, 11.637], [9.094, 10.208, 9.623], [8.137, 4.526, 9.776], [2.618, 8.301, 9.262], [1.614, 1.618, 9.67], [7.51, 7.882, 11.845], [8.563, 2.838, 5.839], [2.952, 0.141, 11.525], [8.208, 5.837, 5.809], [6.787, 1.788, 10.123], [2.876, 1.287, 7.386], [5.747, 3.661, 11.77], [8.455, 3.114, 7.452], [5.592, 3.574, 5.704], [2.588, 4.987, 10.102], [9.53, 8.482, 6.048], [0.432, 0.506, 7.377], [6.58, 5.996, 5.762], [1.726, 0.815, 5.099], [1.996, 5.382, 12.55], [4.114, 5.325, 6.696], [0.811, 6.047, 8.388], [7.326, 1.817, 5.423], [8.864, 7.483, 11.0], [5.663, 9.883, 11.523], [4.276, 10.091, 10.72], [6.927, 9.314, 12.416], [1.43, 6.865, 7.136], [6.882, 2.505, 11.608], [1.761, 5.754, 5.985], [9.412, 4.308, 10.949], [0.093, 4.018, 9.785], [8.563, 4.352, 5.153], [4.06, 6.632, 11.674], [5.712, 1.647, 7.537], [4.071, 8.719, 9.858], [5.797, 2.002, 5.966], [10.016, 8.545, 11.355], [2.737, 7.598, 7.766], [9.898, 2.016, 5.458], [8.051, 2.55, 21.185], [9.525, 9.548, 22.569], [8.262, 0.824, 15.608], [9.526, 2.549, 22.569], [1.687, 7.798, 21.466], [6.883, 7.963, 19.302], [0.321, 4.297, 22.937], [2.8, 6.048, 21.182], [4.257, 0.602, 18.995], [5.522, 6.05, 20.988], [8.38, 0.8, 22.998], [3.128, 4.299, 22.996], [8.049, 6.052, 21.186], [1.759, 6.485, 17.074], [5.372, 2.39, 18.933], [2.757, 0.939, 17.672], [0.32, 7.799, 22.94], [6.482, 5.965, 16.951], [5.52, 9.549, 20.988], [5.542, 9.461, 18.916], [4.282, 7.815, 15.428], [0.42, 6.246, 18.607], [0.274, 2.548, 20.981], [5.569, 0.798, 22.945], [2.803, 2.549, 21.181], [8.38, 7.801, 22.998], [4.274, 2.548, 22.572], [4.786, 5.159, 15.142], [6.938, 0.8, 21.473], [3.127, 0.8, 22.995], [1.269, 2.239, 17.085], [3.699, -0.204, 16.347], [6.939, 4.3, 21.472], [1.189, 3.569, 14.386], [2.982, 8.25, 16.836], [0.339, 9.498, 18.9], [0.271, 9.548, 20.982], [6.657, 4.024, 19.177], [0.272, 6.049, 20.983], [8.381, 4.301, 22.997], [7.845, 7.418, 17.577], [6.936, 7.8, 21.475], [1.69, 4.297, 21.466], [3.762, 2.805, 17.822], [5.786, 3.877, 14.032], [5.998, 6.902, 15.027], [1.009, 4.332, 19.073], [4.271, 9.548, 22.572], [6.74, 9.752, 17.295], [6.441, 2.3, 17.195], [4.463, 2.592, 14.694], [7.492, 4.261, 17.368], [1.688, 0.799, 21.466], [9.525, 6.049, 22.569], [1.524, 9.666, 17.321], [5.569, 4.298, 22.942], [1.501, 0.862, 19.344], [4.272, 6.047, 22.572], [5.524, 2.548, 20.988], [7.956, 0.926, 17.564], [9.57, 0.571, 18.666], [4.134, 8.229, 18.332], [3.127, 7.799, 22.994], [6.314, 9.005, 13.824], [0.32, 0.8, 22.937], [6.781, 0.845, 19.361], [7.455, 3.823, 15.201], [1.44, 7.806, 19.396], [0.187, 2.475, 18.728], [2.799, 9.549, 21.182], [8.049, 9.55, 21.185], [5.568, 7.799, 22.947], [9.034, 2.86, 17.611], [4.515, 0.741, 9.61], [5.638, 0.463, 15.159], [6.069, 5.905, 11.004], [8.991, 5.64, 17.861], [9.206, 2.453, 14.312], [6.415, 5.826, 13.317], [9.69, 8.052, 18.174], [7.709, 7.732, 15.669], [2.812, 4.238, 16.149]]}, "run_times": ["melt and quench of 2 cells with the learned potential PET-MAD, 64 runs (154 atoms): 1,925 to 4,629 s each on 4 vCPUs (AMD EPYC, Intel Xeon).", "r²SCAN relaxation, 128 runs (154 atoms): 229 to 1,231 s each on 16 vCPUs (AMD EPYC, Intel Xeon).", "HSE06 single point, 4 runs (154 atoms): 626 to 1,275 s each on 16 vCPUs (AMD EPYC)."]}